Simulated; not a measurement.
{"formula": "YSc5N6", "space_group": "C2/m", "property": "phonon spectrum", "method": {"name": "harmonic phonons by finite displacements in r²SCAN", "program": "The DFT code for the forces and phonopy 4.13 for the interpolation, with our own scripts for the force constants and sums", "known_error": "In our tests of r²SCAN on insulators without moments, the highest optical frequency at Γ, without any longitudinal shift, was typically 1.3% from the measured one (91 crystals) and the entropy at 298 K 1.2% (62), with nine in ten within about 6 and 4%, but one soft polar mode was 30% too low."}, "notes": ["The force constants are from frozen waves at 6 distinct wavevectors, on a superlattice that is at least 11 Å across.", "The LO–TO splitting is from Born charges and ε∞ found by perturbation theory with r²SCAN.", "The optical frequencies at Γ are without the shift of the longitudinal modes.", "The sums over the modes are given whether or not the crystal survives to each temperature, and leave out anharmonicity and thermal expansion.", "An instability between the calculated wavevectors could be missed, as could a weak one to a uniform strain.", "The Debye temperature is that of a Debye spectrum with the same mean frequency, and can lie far from the usual one, which rests on the sound waves.", "The dispersion's lines are in the reciprocal axes of the conventional cell, and run from Γ up to the wave that doubles the primitive cell. A point with * is interpolated, which is least sure for the lowest branches, and can make a real mode imaginary. At ζ = 0 the longitudinal modes have their shift for that direction.", "Wavevectors q are in the reciprocal axes of the conventional cell. After ≡ comes the shortest equivalent one."], "caution": "The crystal's structure or ground state is in some doubt; see the notes after the results.", "structure": {"cell": {"a": 5.6, "b": 9.701, "c": 5.595, "beta": 109.46}, "sites": [["Y", "2a", 0, 0, 0], ["Sc", "2d", 0, 0.5, 0.5], ["Sc", "4g", 0, 0.3337, 0], ["Sc", "4h", 0, 0.1689, 0.5], ["N", "4i", 0.2582, 0, 0.7446], ["N", "8j", 0.2434, 0.3284, 0.7453]], "relaxed_in": "r²SCAN", "starting_structure": "a calculated one from the Alexandria database"}, "values": {"has_imaginary_modes": false, "highest_frequency_cm-1": 673, "optical_frequencies_at_gamma_cm-1": [186, 190, 203, 204, 227, 235, 238, 240, 249, 263, 267, 276, 295, 335, 343, 349, 359, 398, 406, 411, 429, 440, 447, 461, 475, 484, 497, 501, 544, 551, 569, 569, 643], "highest_longitudinal_frequency_at_gamma_cm-1": 647, "frequencies_at_zone_boundary_cm-1": {"q = (0, 0, 1/2)": [135, 136, 150, 151, 200, 206, 223, 236, 263, 267, 274, 278, 286, 301, 325, 328, 342, 345, 356, 358, 362, 370, 416, 422, 445, 451, 469, 482, 484, 501, 545, 554, 569, 569, 653, 660], "q = (1, 0, 0) ≡ (0, 1, 0)": [139, 145, 156, 186, 188, 190, 216, 231, 234, 237, 251, 261, 292, 298, 301, 316, 317, 343, 348, 364, 383, 389, 402, 405, 424, 444, 444, 467, 489, 495, 538, 553, 557, 623, 629, 671], "q = (1/2, 1/2, 0)": [145, 160, 161, 187, 201, 211, 224, 226, 235, 253, 256, 260, 292, 299, 315, 335, 339, 345, 357, 365, 376, 383, 398, 425, 430, 436, 446, 453, 491, 498, 555, 558, 580, 591, 625, 656], "q = (1/2, 1/2, 1/2)": [158, 160, 183, 190, 191, 196, 198, 223, 224, 231, 238, 245, 298, 302, 316, 317, 324, 338, 340, 355, 377, 382, 393, 404, 415, 430, 437, 446, 453, 492, 534, 574, 591, 616, 623, 658], "q = (1, 0, 1/2) ≡ (0, 1, 1/2)": [165, 183, 187, 188, 192, 211, 214, 223, 228, 231, 234, 259, 303, 322, 328, 328, 337, 347, 358, 358, 361, 382, 390, 394, 418, 420, 432, 452, 476, 490, 565, 579, 585, 605, 623, 632]}, "dispersion_cm-1": {"(ζ, 0, 0)": {"ζ = 0": [0, 0, 0, 186, 190, 204, 205, 232, 238, 240, 241, 263, 267, 276, 293, 335, 337, 349, 359, 398, 406, 407, 429, 440, 447, 461, 465, 475, 494, 501, 544, 551, 569, 569, 641, 643], "ζ = 1/2*": [136, 141, 185, 192, 199, 203, 213, 224, 229, 248, 269, 270, 285, 315, 323, 329, 339, 348, 351, 357, 379, 384, 391, 424, 425, 439, 439, 459, 493, 497, 552, 558, 578, 611, 611, 659], "ζ = 1": [139, 145, 156, 186, 188, 190, 216, 231, 234, 237, 251, 261, 292, 298, 301, 316, 317, 343, 348, 364, 383, 389, 402, 405, 424, 444, 444, 467, 489, 495, 538, 553, 557, 623, 629, 671]}, "(0, ζ, 0)": {"ζ = 0": [0, 0, 0, 186, 190, 203, 204, 227, 235, 240, 249, 260, 263, 276, 295, 328, 343, 349, 359, 398, 406, 411, 423, 441, 447, 461, 475, 484, 497, 501, 542, 549, 551, 569, 643, 647], "ζ = 1/2*": [84, 97, 150, 179, 192, 201, 203, 229, 235, 244, 269, 272, 274, 278, 279, 290, 316, 360, 374, 396, 403, 404, 424, 429, 437, 438, 448, 473, 484, 502, 517, 525, 590, 607, 631, 659], "ζ = 1": [139, 145, 156, 186, 188, 190, 216, 231, 234, 237, 251, 261, 292, 298, 301, 316, 317, 343, 348, 364, 383, 389, 402, 405, 424, 444, 444, 467, 489, 495, 538, 553, 557, 623, 629, 671]}, "(0, 0, ζ)": {"ζ = 0": [0, 0, 0, 186, 190, 203, 204, 228, 238, 240, 248, 263, 267, 276, 294, 335, 342, 349, 359, 398, 405, 406, 429, 434, 447, 461, 468, 475, 495, 501, 544, 551, 569, 569, 641, 643], "ζ = 1/4*": [83, 85, 149, 177, 178, 204, 207, 232, 235, 260, 262, 268, 278, 291, 293, 334, 339, 353, 360, 389, 391, 396, 414, 420, 445, 457, 475, 475, 490, 501, 545, 553, 569, 569, 646, 653], "ζ = 1/2": [135, 136, 150, 151, 200, 206, 223, 236, 263, 267, 274, 278, 286, 301, 325, 328, 342, 345, 356, 358, 362, 370, 416, 422, 445, 451, 469, 482, 484, 501, 545, 554, 569, 569, 653, 660]}}, "density_of_states": {"bin_width_cm-1": 40, "percent_of_modes": [0, 0, 1, 4, 9, 12, 9, 7, 9, 11, 10, 7, 5, 4, 5, 4, 3]}, "mean_frequency_cm-1": 360, "mean_frequency_by_element_cm-1": {"Y": 217, "Sc": 271, "N": 459}, "debye_temperature_of_the_mean_frequency_K": 691, "widest_gap_cm-1": 0, "zero_point_energy_meV_per_atom": 67.0, "vibrational_free_energy_meV_per_atom": {"50 K": 67, "100 K": 66, "200 K": 60, "298 K": 47, "600 K": -31, "1000 K": -189}, "vibrational_entropy_J_per_K_mol_atoms": {"50 K": 0.3, "100 K": 2.5, "200 K": 9.7, "298 K": 16.5, "600 K": 31.6, "1000 K": 43.8}, "isochoric_heat_capacity_J_per_K_mol_atoms": {"50 K": 1.1, "100 K": 6.1, "200 K": 14.9, "298 K": 19.2, "600 K": 23.3, "1000 K": 24.3}, "isochoric_specific_heat_at_298_K_J_per_g_K": 0.58, "mean_on_site_force_constant_N_per_m": {"Y": 285, "Sc": 218, "N": 184}, "rms_displacement_along_one_axis_at_298_K_Å": {"Y": 0.052, "Sc": 0.059, "N": 0.064}, "rms_displacement_along_one_axis_at_0_K_Å": {"Y": 0.032, "Sc": 0.04, "N": 0.053}, "rms_displacement_by_axis_at_298_K_Å": {"Y": {"a": 0.052, "b": 0.052, "c": 0.052}, "Sc": {"a": 0.059, "b": 0.059, "c": 0.059}, "N": {"a": 0.064, "b": 0.064, "c": 0.064}}}, "ground_state": {"method": "r²SCAN", "program": "dft", "energy_above_hull_meV_per_atom": 39, "magnetic_order": "none"}, "notes_on_the_results": {"notes": ["The zone's boundary is listed only where a wave doubles the cell. The softest mode there has 52% of its kinetic energy on Y and 43% on Sc, and moves the atoms mostly along b. Y moves furthest.", "The spectrum has no gap wider than 6 cm⁻¹.", "The remaining notes are on the crystal's structure and ground state.", "In r²SCAN, a gap as narrow as this crystal's is often half the real one, or less."]}, "run_times": {"this_property": ["r²SCAN single point, 99 runs: from 18 s (12 atoms, 480 k-points) to 77 s (24 atoms, 240 k-points) on 16 vCPUs (AMD EPYC), summing to 69 min.", "r²SCAN DFPT permittivity and Born charges with their ground state (12 atoms, 180 k-points, 8×8×8 k-mesh for the density and further k-points of its own for the field's response): 5.0 min on 4 vCPUs (Intel Xeon 6975P-C).", "phonopy, phonon spectrum and thermal properties from given force constants (12 atoms): 17 s on 4 vCPUs (Intel Xeon).", "phonopy, phonon density of states from given force constants (12 atoms): 8 s on 4 vCPUs (Intel Xeon).", "phonopy, phonon dispersion from given force constants (12 atoms): 1 s on 4 vCPUs (Intel Xeon).", "Together these used 19 vCPU-hours."]}}